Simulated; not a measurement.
{"formula": "Mg2O(SO4)", "space_group": "C2/m", "property": "electronic permittivity and Born charges", "method": {"name": "HSE06 perturbation theory, with the ions held, on the structure from r²SCAN", "program": "dft", "known_error": "In our tests of HSE06 on 19 crystals without moments, the electronic permittivity was typically 2% from the measured one, and at worst 35% too low."}, "notes": ["The indices and the reflectance, at normal incidence, hold well below the gap and above the vibrations, and the polarisability is by Clausius and Mossotti's relation. A single permittivity is a mean over directions, and the single index and the reflectance follow from the mean electronic permittivity. The principal indices are listed lowest first, and the birefringence is their spread.", "Tensors have x along a and y in the plane of a and b, and a Born tensor is that of the atom at its site's listed position, with a row for each direction of the field. An element's sites are numbered in the structure's order.", "The structure's stability wasn't tested in HSE06.", "The remaining notes are on the crystal's structure and ground state.", "The gap in r²SCAN is typically 20 to 30% too narrow, by our tests."], "values": {"electronic_permittivity": 2.34, "refractive_index": 1.53, "principal_refractive_indices": [1.513, 1.535, 1.537], "birefringence": 0.025, "reflectance_below_the_gap": 0.044, "electronic_polarisability_Å3_per_formula_unit": 7.42, "electronic_permittivity_tensor": [[2.29, 0, 0.02], [0, 2.36, 0], [0.02, 0, 2.35]], "born_charges_e": [{"site": "Mg1", "mean": 2.11, "tensor": [[2.39, -0.26, 0.1], [-0.23, 2.1, -0.17], [0.06, 0.08, 1.84]]}, {"site": "Mg2", "mean": 2.06, "tensor": [[1.67, 0, 0.17], [0, 2.28, 0], [0.19, 0, 2.23]]}, {"site": "S", "mean": 3.58, "tensor": [[3.3, 0, -0.03], [0, 3.52, 0], [0.02, 0, 3.91]]}, {"site": "O1", "mean": -1.76, "tensor": [[-1.9, 0, -0.04], [0, -1.77, 0], [0.06, 0, -1.6]]}, {"site": "O2", "mean": -1.48, "tensor": [[-0.85, 0, -0.25], [0, -0.95, 0], [-0.37, 0, -2.65]]}, {"site": "O3", "mean": -1.48, "tensor": [[-1.92, 0, 0.64], [0, -1.13, 0], [0.67, 0, -1.38]]}, {"site": "O4", "mean": -1.52, "tensor": [[-1.35, 0.49, -0.3], [0.46, -2.02, 0.38], [-0.31, 0.29, -1.18]]}]}, "structure": {"cell": {"a": 9.616, "b": 6.316, "c": 7.85, "beta": 122.18}, "sites": [["Mg", "4e", 0.25, 0.25, 0], ["Mg", "4i", 0.0714, 0, 0.2095], ["S", "4i", 0.3839, 0, 0.7054], ["O", "4i", 0.1578, 0, 0.0384], ["O", "4i", 0.2666, 0, 0.4891], ["O", "4i", 0.2977, 0, 0.8158], ["O", "8j", -0.0089, 0.3095, 0.7639]], "relaxed_in": "r²SCAN", "starting_structure": "a calculated one from the Open Quantum Materials Database"}, "ground_state": {"method": "r²SCAN", "program": "dft", "energy_above_hull_meV_per_atom": 50, "magnetic_order": "none"}, "run_times": {"this_property": ["HSE06 single point (16 atoms, 16 k-points): 7 s on 16 vCPUs (AMD EPYC).", "HSE06 DFPT permittivity and Born charges with their ground state (16 atoms, 16 k-points, further k-points of its own for the field's response): 28 s on 16 vCPUs (AMD EPYC).", "Together these used 9.3 vCPU-minutes."]}}